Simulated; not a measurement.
{"formula": "GeTe", "space_group": "Fm-3m", "property": "surface energy and band edges", "of": {"face": "(3 1 1)", "termination": "half a plane of Te, with Ge at 0.90 Å beneath it as cut"}, "method": {"name": "r²SCAN+rVV10 on a slab", "program": "dft", "known_error": "In our r²SCAN tests on ten faces, ionisation energies were 0.8 eV too low on average and up to 1.7 (MgO and ZnO), and seven faces' affinities 0.4 eV off on average and up to 1.2; the surface energy is untested."}, "notes": ["The cut leaves half of one plane on each side, and a face that ends in a whole plane can have very different values.", "The cut breaks 17.1 Ge–Te (2.97 Å) bonds per nm², for the two new faces together.", "The slab is bare and stoichiometric. A learned potential (PET-OMat) chose its cut and starting positions, from which r²SCAN+rVV10 relaxed it, with its middle held. A reconstruction may have been missed.", "The remaining notes are on the crystal's structure and ground state.", "A real form can lie above another if it is made at high pressure or temperature. DFT can also misrank two forms, as r²SCAN puts rutile above anatase, and hcp Co above bcc.", "With spin–orbit coupling a gap in r²SCAN+rVV10 is usually too narrow, so it needn't be nearer the real one than the gap without."], "caution": "Some of these results are doubtful; see the notes after them.", "structure": {"cell": {"a": 5.945}, "sites": [["Ge", "4a", 0, 0, 0], ["Te", "4b", 0.5, 0.5, 0.5]], "relaxed_in": "r²SCAN+rVV10", "starting_structure": "a calculated one from the Materials Project", "slab": {"atoms": 48, "thickness_A": 21.5, "surface_cell": {"a": 4.2, "b": 13.94, "gamma": 90.0}}}, "values": {"surface_energy_J_per_m2": null, "ionisation_energy_eV": 4.43, "electron_affinity_eV": 4.31, "gap_at_face_eV": 0.12, "tensile_surface_stress_averaged_over_directions_N_per_m": 0.1, "outer_atoms_move_out_from_slab_middle_A": {"Te": 0.0}}, "measured": ["Measured on GeTe (R3m): electron affinity 4.2 eV (2e+20 carriers per cm³, from Al-Al2O3-GeTe junction, tunnelling)."], "ground_state": {"method": "r²SCAN+rVV10", "program": "dft", "energy_above_hull_meV_per_atom": 49, "magnetic_order": "none"}, "notes_on_the_results": {"notes": ["Relaxed in a learned potential, the crystal would itself distort in this face's cell. That may have lowered the surface energy by up to 0.07 J/m², so it isn't given as a value. The slab's free planes may have distorted too, so its other values are less sure.", "A calculation of the band edges in HSE06 failed.", "The values leave out spin–orbit coupling, which takes the crystal's gap from 0.12 to 0.00 eV, and can move both band edges. If it inverts the bands, the real face may have states that cross the gap.", "Another cut of this face, which the learned potential puts about as low or lower, wasn't calculated to the end or failed a check.", "The remaining notes are on the crystal's structure and ground state.", "The crystal lies 49 meV per atom above another structure of this formula, one from Alexandria in space group R-3m, whose strongest bonds, judged by their lengths, form layers.", "In r²SCAN+rVV10, a gap as narrow as this crystal's is often half the real one, or less."]}, "run_times": {"this_property": ["The learned potential PET-OMat, first guess at the structure, which DFT may not use (2 atoms): 8 s on 4 vCPUs (Intel Xeon).", "The learned potential PET-OMat, screening and relaxations of candidate slabs, 4 runs (at most 128 atoms): from 21 s (1 face) to 40 s (7 faces) on 16 vCPUs (Intel Xeon), summing to 1.9 min.", "r²SCAN+rVV10 relaxation in a fixed cell, 10 runs (cell with vacuum): from 45 s (14 atoms, 24 k-points, 4 steps) to 21 min (48 atoms, 12 k-points, 12 steps) on 16 vCPUs, summing to 64 min.", "r²SCAN+rVV10 single point, 11 runs (cell with vacuum): from 14 s (20 atoms, 35 k-points) to 1.9 min (48 atoms, 16 k-points) on 16 vCPUs, summing to 11 min.", "r²SCAN+rVV10 single point, 9 runs: from 8 s (2 atoms, 560 k-points) to 2.6 min (28 atoms, 6 k-points, cell with vacuum) on 4 vCPUs (Intel Xeon), summing to 7.0 min.", "r²SCAN+rVV10 single point with band energies, 5 runs (cell with vacuum): from 23 s (20 atoms, 35 k-points, bands at 33 k-points) to 6.5 min (48 atoms, 21 k-points, bands at 21 k-points) on 16 vCPUs, summing to 13 min.", "r²SCAN+rVV10 single point with band energies (2 atoms, 7×7×7 k-mesh, bands at 1 k-point): 3 s on 4 vCPUs (Intel Xeon).", "HSE06 single point with band energies, 4 runs (2 atoms, 7×7×7 k-mesh): from 10 s (bands at 4 k-points) to 80 s (bands at 5 k-points) on 16 vCPUs, summing to 2.6 min.", "HSE06 single point, 4 runs (cell with vacuum): from 90 s (14 atoms, 12 k-points) to 54 min (36 atoms, 6 k-points) on 16 vCPUs, summing to 67 min.", "HSE06 single point, unfinished (36 atoms, 8 k-points, cell with vacuum): 5.0 h on 16 vCPUs (AMD EPYC).", "Together these used 123 vCPU-hours.", "These runs were for 5 cuts of its faces together."]}}